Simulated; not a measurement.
{"formula": "SrAl2Si2", "space_group": "P6_3/mmc", "property": "orbital make-up of the electronic states", "method": {"name": "r²SCAN, with Löwdin's projections of the states", "program": "our DFT code", "known_error": "In our tests on 61 crystals, our DFT code and VASP agreed within 0.05 eV on a centre and 1 point on a share nine times in ten, but another choice of orbitals often changes a share by 10 to 60% of itself, and typically moves a centre by 0.1 eV, or by 0.3 for an early metal's d and 0.7 for a metal's p."}, "notes": ["Our DFT code projects the states on free atoms' orbitals, made orthogonal by Löwdin's method, and our own script averages over energy, so counts and shares are approximate.", "A shell's centre is the mean energy of the middle 80% of its filled states, over all its element's atoms, and its marks are the means around their 10% and 90% points. Its count includes its share of the bonds, so a formally empty shell has one too.", "Energies are from the Fermi level, and states are counted down to −17 eV. A shell may have gaps between its marks, so its centre is a mean and needn't be a level. Weight in a distant band can pull a mark far out, and the centre too.", "Densities of states are of both spins, and are converged to about 5%, except beside narrow peaks and in dips. Those at the Fermi level are averaged over about 0.1 eV, so beside a steep edge they take in its tail.", "The rest of the states lies in shells that aren't named, such as most elements' outer s, or in no orbital, as between the atoms. Most metals' empty p shells aren't projected on, so their neighbours' counts and shares take in part of that weight.", "The empty d shell of Sr is projected on for the shares, and not for the counts.", "The d shell of Sr is wide enough to take in part of the neighbours' states, so its weight at the Fermi level can be too high."], "caution": "The crystal's structure or ground state is in some doubt; see the notes after the results.", "values": {"filled_shells": {"Al 3p": {"electrons_per_atom": 2.0, "centre_eV": -4.34, "lower_mark_eV": -8.9, "upper_mark_eV": -1.4}, "Si 3p": {"electrons_per_atom": 3.5, "centre_eV": -2.61, "lower_mark_eV": -5.4, "upper_mark_eV": -0.7}}, "states_at_the_fermi_level_per_eV_per_atom": 0.11, "mean_states_per_eV_per_atom_in_ranges_from_the_fermi_level": {"−1.5 to 0 eV": 0.35, "−0.3 to 0 eV": 0.15, "0 to 0.3 eV": 0.081, "0 to 1.5 eV": 0.28}, "shares_at_the_fermi_level_percent": {"Si 3p": 56, "Sr 4d": 16, "Al 3p": 11, "the rest": 16}, "states_at_the_fermi_level_per_eV_per_atom_of_its_element": {"Sr 4d": 0.092, "Al 3p": 0.032, "Si 3p": 0.16}}, "structure": {"cell": {"a": 4.187, "c": 14.917}, "sites": [["Sr", "2b", 0, 0, 0.25], ["Al", "4f", "1/3", "2/3", 0.0624], ["Si", "4f", "1/3", "2/3", 0.6105]], "relaxed_in": "r²SCAN", "starting_structure": "a calculated one from the Alexandria database"}, "ground_state": {"method": "r²SCAN", "program": "our DFT code", "energy_above_hull_meV_per_atom": 22, "magnetic_order": "none"}, "notes_on_the_results": {"notes": ["Within 1.5 eV of the Fermi level the density of states, per eV and atom and averaged over about 0.1 eV, is highest (0.58) at +1.45 eV. Within 1.5 eV of the Fermi level it is lowest (0.073) at +0.10 eV.", "The remaining notes are on the crystal's structure and ground state.", "The crystal lies 22 meV per atom above another structure of this formula, one from the Materials Project in space group P-3m1.", "The ground state's bands, in r²SCAN, touch or overlap only slightly, and that functional can close a real gap."]}, "run_times": {"this_property": ["Our DFT code, r²SCAN single point with density of states, 2 runs (10 atoms, 300 k-points, 1,620-point k-mesh for the density of states): 7 to 9 s each on 16 vCPUs (AMD EPYC).", "Of these, the runs added for the analysis of the shells (methods run: r²SCAN) used 1.9 vCPU-minutes.", "Of these, the runs added for the analysis of the Fermi level (methods run: r²SCAN) used 2.4 vCPU-minutes.", "A calculation may also rest on runs that weren't added for it."]}}